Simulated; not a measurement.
{"formula": "Li2Cu2PuS4", "space_group": "C2/m", "property": "electric field gradients and quadrupole couplings", "method": {"name": "r²SCAN", "program": "dft", "known_error": "In our tests on 74 crystals, none a known magnet or with a U, 83 quadrupole couplings lay typically 10% from the measured ones, but small ones can be far off, and in four salts with nearly degenerate d orbitals Fe's Mössbauer splittings were mostly 1.6 to 3 times too large."}, "notes": ["The gradients are for atoms at rest. Vzz is the tensor's principal value of largest size. A coupling is the size of eQVzz/h, for the isotope's tabulated quadrupole moment Q (Stone, IAEA, INDC(NDS)-0833, 2021). A site's number counts its element's sites in the structure's order.", "Spin–orbit coupling is left out, which can move the gradients at and beside Pu. In our tests it moved some heavy elements' by next to nothing, and Bi's in Bi₂Se₃ by over half.", "The gradients are those of the magnetic state, whose order, uneven filling of the orbitals or slight distortion can give a site a gradient or an asymmetry that the structure's symmetry forbids. Where it makes a site's atoms differ, the largest is given. An NQR line leaves out the hyperfine field of that order, which would split it.", "The remaining notes are on the crystal's structure and ground state.", "A partly filled 5f shell has several states in r²SCAN, and a calculation can end in one that is up to 0.1 eV per atom above the lowest, with another gap and another ranking of the magnetic orders.", "r²SCAN puts the filled 5f levels of plutonium too high and the empty ones too low, so the real gap may be much wider than r²SCAN's.", "r²SCAN can choose the wrong magnetic order, or give one to a crystal that really has none."], "caution": "Some of these results are doubtful; see the notes after them.", "structure": {"cell": {"a": 14.22, "b": 3.776, "c": 7.441, "beta": 123.17}, "sites": [["Li", "4i", 0.1431, 0, 0.5573], ["Cu", "4i", 0.3235, 0, 0.0324], ["Pu", "2a", 0, 0, 0], ["S", "4i", 0.2255, 0, 0.2021], ["S", "4i", 0.4865, 0, 0.7263]], "relaxed_in": "r²SCAN", "starting_structure": "a calculated one from the Open Quantum Materials Database"}, "values": {"sites": {"Li": {"Vzz_1e21_V_per_m2": 0.172, "asymmetry": 0.19, "isotope": "7Li", "quadrupole_coupling_size_MHz": 0.166, "highest_NQR_line_MHz": 0.084}, "Cu": {"Vzz_1e21_V_per_m2": -0.23, "asymmetry": 0.6, "Vzz_axis": "along b", "isotope": "63Cu", "quadrupole_coupling_size_MHz": 1.24, "highest_NQR_line_MHz": 0.659}, "Pu": {"Vzz_1e21_V_per_m2": null}, "S1": {"Vzz_1e21_V_per_m2": -4.38, "asymmetry": 0.23, "isotope": "33S", "quadrupole_coupling_size_MHz": 7.35, "highest_NQR_line_MHz": 3.7}, "S2": {"Vzz_1e21_V_per_m2": 3.77, "asymmetry": 0.33, "isotope": "33S", "quadrupole_coupling_size_MHz": 6.32, "highest_NQR_line_MHz": 3.22}}}, "ground_state": {"method": "r²SCAN", "program": "dft", "energy_above_hull_meV_per_atom": 20, "magnetic_order": "ferromagnetic", "kind_of_order_is_decided_in_this_method": false}, "notes_on_the_results": {"notes": ["In 10²¹ V/m², Vzz comes out as −8.12 (asymmetry 0.85) at Pu. That isn't given as a value, since the f shell may be partly filled, and this calculation can't be relied on for which of its orbitals are filled.", "By Löwdin's projections, Cu's d orbitals hold 9.75 electrons, and dxy + dx²−y² − (dxz + dyz)/2 − dz² is −0.04, with z along the axis of Vzz. These counts move charge from anions to cations, so they compare only between sites with like neighbours, and to about 0.03 electron. A positive imbalance makes Vzz more positive, but uneven p orbitals, which aren't counted, often outweigh it.", "Where the asymmetry is near 1, Vzz's sign and axis say little.", "The remaining notes are on the crystal's structure and ground state.", "The ground state's moments on plutonium are the spins alone, without the orbital moments that spin–orbit coupling brings. The real moments on plutonium, and their order, may be quite different, or they may vanish.", "The magnetic order is undecided, since the states that were compared may fill their orbitals differently."]}, "run_times": {"this_property": ["r²SCAN single point with electric field gradients (9 atoms, 240 k-points, spin-polarised): 22 s on 16 vCPUs (Intel Xeon).", "r²SCAN single point (9 atoms, 240 k-points, spin-polarised): 53 s on 16 vCPUs (Intel Xeon).", "Together these used 20 vCPU-minutes."]}}